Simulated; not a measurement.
{"formula": "Fe5Pt3", "space_group": "Cmmm", "property": "plasma frequency and Fermi velocity", "method": {"name": "r²SCAN", "program": "The DFT code and BoltzTraP2 26.3.1", "known_error": "In our tests on 28 metals, its plasma frequencies missed the measured ones by 13% in the median and were mostly too high, most of all in the magnets Fe and FeSn, at 1.7 and 2.6 times the measured."}, "notes": ["BoltzTraP2 interpolated the bands from 317 irreducible k-points. The sums over the Fermi surface are at 300 K, without spin–orbit coupling. The plasma frequency is Drude's, unscreened. All electrons are taken to have one mean free path λ, which isn't calculated. Correlations that make electrons heavier are left out.", "These are the figures of the magnetic order that is given, and can change much with that order.", "The remaining notes are on the crystal's structure and ground state.", "r²SCAN puts the magnetic metals Cr, Fe and Co too low in energy beside many of their compounds, so one that has been made can seem unstable, most of all where that element is among its competing phases.", "r²SCAN can give a metal moments that are too large, or that the real one lacks, and can choose the wrong order."], "structure": {"cell": {"a": 7.597, "b": 7.423, "c": 3.85}, "sites": [["Fe", "2a", 0, 0, 0], ["Fe", "4e", 0.25, 0.25, 0], ["Fe", "4h", 0.2601, 0, 0.5], ["Pt", "2b", 0.5, 0, 0], ["Pt", "4j", 0, 0.2362, 0.5]], "relaxed_in": "r²SCAN", "starting_structure": "a calculated one from the Alexandria database"}, "values": {"plasma_frequency_eV": 5.75, "rms_fermi_velocity_1e5_m_per_s": 5.72, "resistivity_times_mean_free_path_1e-16_ohm_m2": 11.1, "lowest_plasma_frequency_eV": 5.62, "highest_plasma_frequency_eV": 5.98, "resistivity_times_mean_free_path_along_best_axis_1e-16_ohm_m2": 10.3, "resistivity_times_mean_free_path_along_worst_axis_1e-16_ohm_m2": 13.1, "spin_polarisation_of_current_percent": 57}, "ground_state": {"method": "r²SCAN", "program": "dft", "energy_above_hull_meV_per_atom": 32, "magnetic_order": "ferromagnetic"}, "notes_on_the_results": {"notes": ["The plasma frequency is 5.98 eV along b, 5.63 along c and 5.62 along a, with a root mean square of 5.75.", "The resistivity times λ is 10.3 × 10⁻¹⁶ Ω m² along b, 10.3 along c and 13.1 along a, with a harmonic mean of 11.1.", "The mean plasma frequency is 5.09 eV for the majority spin and 2.67 eV for the minority spin, which add in squares. In these sums the two spins have 0.13 and 0.40 states per eV and atom, with root-mean-square velocities of 10.4 and 3.04 × 10⁵ m/s. With one relaxation time, the current's spin polarisation is 57%, in favour of the majority spin."]}, "run_times": {"this_property": ["r²SCAN single point with band energies, 3 runs (8 atoms, 800 k-points, spin-polarised): from 18 s (bands at 124 k-points) to 20 s (bands at 320 k-points) on 16 vCPUs (AMD EPYC), summing to 57 s.", "BoltzTraP2, band interpolation and Boltzmann transport, 2 runs (8 atoms): 32 s (15 bands, 317 irreducible k-points) and 33 s (14 bands, 124 irreducible k-points) on 4 vCPUs (Intel Xeon).", "Together these used 20 vCPU-minutes."]}}